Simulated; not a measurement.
{"formula": "C8H13Br2NO4", "space_group": "P2_1", "property": "orbital make-up of the electronic states", "method": {"name": "r²SCAN+rVV10, with Löwdin's projections of the states", "program": "our DFT code", "known_error": "In our tests on 61 crystals, our DFT code and VASP agreed within 0.05 eV on a centre and 1 point on a share nine times in ten, but another choice of orbitals often changes a share by 10 to 60% of itself, and typically moves a centre by 0.1 eV, or by 0.3 for an early metal's d and 0.7 for a metal's p."}, "notes": ["Our DFT code projects the states on free atoms' orbitals, made orthogonal by Löwdin's method, and our own script averages over energy, so counts and shares are approximate.", "A shell's centre is the mean energy of the middle 80% of its filled states, over all its element's atoms, and its marks are the means around their 10% and 90% points. Its count includes its share of the bonds, so a formally empty shell has one too.", "Energies are from the valence-band top, and states are counted down to −12 eV. A shell may have gaps between its marks, so its centre is a mean and needn't be a level. Weight in a distant band can pull a mark far out, and the centre too.", "The shares of the highest filled and the lowest empty state are means over any states that are degenerate with them. Those within 0.3 eV can differ, since a flatter band nearby can outweigh that state.", "The rest of the states lies in shells that aren't named, such as most elements' outer s, or in no orbital, as between the atoms.", "These states are calculated without spin–orbit coupling, which would split Br 4p.", "The remaining notes are on the crystal's structure and ground state.", "In a crystal of molecules, the gap in r²SCAN+rVV10 was typically 35 to 45% narrower than by G₀W₀ in our tests."], "caution": "Some of these results are doubtful; see the notes after them.", "structure": {"cell": {"a": 6.125, "b": 9.231, "c": 9.805, "beta": 90.57}, "sites": [["C", "2a", 0.1283, 0.0072, 0.1944], ["C", "2a", 0.1465, 0.8585, 0.1304], ["C", "2a", 0.2084, 0.5, 0.3919], ["C", "2a", 0.2351, 0.6521, 0.4473], ["C", "2a", 0.2462, 0.7454, 0.2258], ["C", "2a", 0.2532, 0.8599, 0.9923], ["C", "2a", 0.305, 0.4955, 0.2495], ["C", "2a", 0.3072, 0.3865, 0.4859], ["H", "2a", 0.0524, 1.0047, 0.2939], ["H", "2a", 0.0475, 0.0826, 0.1253], ["H", "2a", 0.1516, 0.6673, 0.5435], ["H", "2a", 0.1726, 0.9387, 0.9262], ["H", "2a", 0.2366, 0.3919, 0.5876], ["H", "2a", 0.2462, 0.7535, 0.945], ["H", "2a", 0.2689, 0.394, 0.1977], ["H", "2a", 0.2796, 0.2786, 0.4444], ["H", "2a", 0.4106, 0.6694, 0.4637], ["H", "2a", 0.4245, 0.8912, 1.0042], ["H", "2a", 0.4231, 0.7673, 0.2368], ["H", "2a", 0.4824, 0.4069, 0.4942], ["H", "2a", 0.4829, 0.5074, 0.2608], ["O", "2a", 0.089, 0.8618, 0.6913], ["O", "2a", 0.1485, 0.7564, 0.3545], ["O", "2a", 0.1655, 0.0361, 0.5532], ["O", "2a", 0.2159, 0.6081, 0.1671], ["N", "2a", 0.037, 0.9645, 0.6195], ["Br", "2a", 0.1668, 0.3019, 0.8993], ["Br", "2a", 0.4204, 0.0919, 0.2272]], "relaxed_in": "r²SCAN+rVV10", "starting_structure": "a measured one from the Crystallography Open Database"}, "values": {"filled_shells": {"C 2p": {"electrons_per_atom": 2.8, "centre_eV": -4.66, "lower_mark_eV": -9.0, "upper_mark_eV": -1.9}, "H 1s": {"electrons_per_atom": 0.7, "centre_eV": -4.94, "lower_mark_eV": -10.8, "upper_mark_eV": -1.6}, "O 2p": {"electrons_per_atom": 4.4, "centre_eV": -3.24, "lower_mark_eV": -8.0, "upper_mark_eV": -0.4}, "N 2p": {"electrons_per_atom": 2.1, "centre_eV": -7.53, "lower_mark_eV": -10.8, "upper_mark_eV": -5.1}, "Br 4p": {"electrons_per_atom": 5.1, "centre_eV": -1.04, "lower_mark_eV": -4.1, "upper_mark_eV": -0.1}}, "shares_within_0.3_eV_of_the_valence_band_top_percent": {"Br 4p": 50, "O 2p": 33, "C 2p": 9, "H 1s": 6, "the rest": 2}, "shares_within_0.3_eV_of_the_conduction_band_bottom_percent": {"O 2p": 52, "N 2p": 40, "C 2p": 3, "H 1s": 1, "the rest": 3}, "shares_of_the_highest_filled_state_percent": {"Br 4p": 65, "O 2p": 21, "C 2p": 10, "H 1s": 2, "the rest": 1}, "shares_of_the_lowest_empty_state_percent": {"O 2p": 52, "N 2p": 39, "C 2p": 3, "H 1s": 2, "the rest": 4}}, "ground_state": {"method": "r²SCAN+rVV10", "program": "our DFT code", "energy_above_hull_meV_per_atom": 364, "magnetic_order": "none"}, "notes_on_the_results": {"notes": ["What a shell has below the lowest energy that is counted, as in the 2s bands of N, O and F, is left out, so its count can be short. That limit may run through a band here, so the marks and centres of H 1s and N 2p may depend on it.", "The remaining notes are on the crystal's structure and ground state.", "Its volume ends 7% smaller than in the measured structure from which it began. The calculation leaves out thermal and zero-point expansion."]}, "run_times": {"this_property": ["Our DFT code, r²SCAN+rVV10 single point with density of states (56 atoms, 36 k-points, 324-point k-mesh for the density of states): 3.1 min on 16 vCPUs (AMD EPYC)."]}}